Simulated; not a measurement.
{"formula": "Sr3Ca2(PO4)3F", "space_group": "P1", "property": "orbital make-up of the electronic states", "method": {"name": "r²SCAN, with Löwdin's projections of the states", "program": "our DFT code", "known_error": "In our tests on 61 crystals, our DFT code and VASP agreed within 0.05 eV on a centre and 1 point on a share nine times in ten, but another choice of orbitals often changes a share by 10 to 60% of itself, and typically moves a centre by 0.1 eV, or by 0.3 for an early metal's d and 0.7 for a metal's p."}, "notes": ["Our DFT code projects the states on free atoms' orbitals, made orthogonal by Löwdin's method, and our own script averages over energy, so counts and shares are approximate.", "A shell's centre is the mean energy of the middle 80% of its filled states, over all its element's atoms, and its marks are the means around their 10% and 90% points. Its count includes its share of the bonds, so a formally empty shell has one too.", "What a shell has below the lowest energy that is counted, as in the 2s bands of N, O and F, is left out, so its count can be short.", "Energies are from the valence-band top, and states are counted down to −12 eV. A shell may have gaps between its marks, so its centre is a mean and needn't be a level. Weight in a distant band can pull a mark far out, and the centre too.", "The shares of the highest filled and the lowest empty state are means over any states that are degenerate with them. Those within 0.3 eV can differ, since a flatter band nearby can outweigh that state.", "The empty d shells of Sr and Ca are projected on for the shares, and not for the counts.", "The d shells of Sr and Ca are wide enough to take in part of the neighbours' states, so their weight in the filled states can be too high.", "The remaining notes are on the crystal's structure and ground state.", "The gap in r²SCAN is typically 20 to 30% too narrow, by our tests."], "caution": "Some of these results are doubtful; see the notes after them.", "structure": {"cell": {"a": 7.127, "b": 9.553, "c": 9.577, "alpha": 119.84, "beta": 90.12, "gamma": 90.12}, "sites": [["Sr", "1a", 0, 0, 0], ["Sr", "1a", -0.002, 0.7781, 0.2656], ["Sr", "1a", 0.2501, 0.3508, 0.92], ["Sr", "1a", 0.4962, 0.0334, 0.4917], ["Sr", "1a", 0.7506, 0.6848, 0.5826], ["Sr", "1a", 1.0061, 0.2757, 0.4914], ["Ca", "1a", 0.2522, 0.6954, 0.5829], ["Ca", "1a", 0.5054, 0.2616, 0.2432], ["Ca", "1a", 0.5008, 0.7635, 0.994], ["Ca", "1a", 0.7469, 0.3535, 0.9189], ["P", "1a", -0.0004, 0.0522, 0.6542], ["P", "1a", 0.005, 0.6193, 0.8806], ["P", "1a", 0.0064, 0.3863, 0.2226], ["P", "1a", 0.5064, 0.4157, 0.6178], ["P", "1a", 0.504, 0.9861, 0.8508], ["P", "1a", 0.5019, 0.6465, 0.2801], ["O", "1a", 0.0198, 0.6769, 0.7566], ["O", "1a", 0.0149, 0.869, 0.5892], ["O", "1a", 0.0248, 0.5103, 0.4036], ["O", "1a", 0.1804, 0.1174, 0.6188], ["O", "1a", 0.1857, 0.2828, 0.1603], ["O", "1a", 0.1832, 0.6658, 0.9867], ["O", "1a", 0.3284, 0.7566, 0.33], ["O", "1a", 0.3489, 0.3248, 0.4947], ["O", "1a", 0.3318, 0.9356, 0.9125], ["O", "1a", 0.4872, 0.9054, 0.6659], ["O", "1a", 0.471, 0.5995, 0.7086], ["O", "1a", 0.4881, 0.5436, 0.3636], ["O", "1a", 0.519, 0.1717, 0.9325], ["O", "1a", 0.5203, 0.3526, 0.7376], ["O", "1a", 0.5144, 0.5408, 0.0955], ["O", "1a", 0.6864, 0.3828, 0.5182], ["O", "1a", 0.6777, 0.9141, 0.8879], ["O", "1a", 0.6766, 0.7552, 0.3469], ["O", "1a", 0.8352, 0.0873, 0.572], ["O", "1a", 0.8383, 0.2729, 0.1941], ["O", "1a", 0.8341, 0.6983, 0.9914], ["O", "1a", 0.9708, 0.1429, 0.8384], ["O", "1a", 0.9821, 0.434, 0.7945], ["O", "1a", 0.9772, 0.4742, 0.1255], ["F", "1a", 0.0531, 0.0189, 0.256], ["F", "1a", 0.5343, 0.0112, 0.2254]], "relaxed_in": "r²SCAN", "starting_structure": "a calculated one from the Materials Project"}, "values": {"filled_shells": {"P 3p": {"electrons_per_atom": 1.0, "centre_eV": -4.53, "lower_mark_eV": -5.0, "upper_mark_eV": -3.1}, "O 2p": {"electrons_per_atom": 5.1, "centre_eV": -2.21, "lower_mark_eV": -5.2, "upper_mark_eV": -0.3}, "F 2p": {"electrons_per_atom": 5.8, "centre_eV": -2.53, "lower_mark_eV": -2.9, "upper_mark_eV": -2.0}}, "shares_within_0.3_eV_of_the_valence_band_top_percent": {"O 2p": 96, "Sr 4d": 1, "Ca 3d": 1, "the rest": 1}, "shares_within_0.3_eV_of_the_conduction_band_bottom_percent": {"Ca 3d": 5, "Sr 4d": 5, "O 2p": 3, "the rest": 87}, "shares_of_the_highest_filled_state_percent": {"O 2p": 97, "Sr 4d": 1, "Ca 3d": 1, "the rest": 1}, "shares_of_the_lowest_empty_state_percent": {"Ca 3d": 3, "Sr 4d": 3, "O 2p": 1, "the rest": 92}}, "ground_state": {"method": "r²SCAN", "program": "our DFT code", "energy_above_hull_meV_per_atom": 4, "magnetic_order": "none"}, "notes_on_the_results": {"notes": ["The rest of the states lies in shells that aren't named, such as most elements' outer s, or in no orbital, as between the atoms. At the conduction-band bottom it is so large that the named shells are a poor description. Most metals' empty p shells aren't projected on, so their neighbours' counts and shares take in part of that weight."]}, "run_times": {"this_property": ["Our DFT code, r²SCAN single point with density of states, 2 runs (42 atoms, 36 k-points, 392-point k-mesh for the density of states): 7.2 to 7.7 min each on 16 vCPUs (AMD EPYC).", "Of these, the runs added for the analysis of the shells (methods run: r²SCAN) used 1.9 vCPU-hours.", "Of these, the runs added for the analysis of the band edges (methods run: r²SCAN) used 2.0 vCPU-hours.", "A calculation may also rest on runs that weren't added for it."]}}